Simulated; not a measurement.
{"conductor": "W2N (fcc metal with ordered N in half of its octahedral holes)", "space_group": "I4_1/amd (141)", "shape": "a free-standing (001) film with both faces ending in W that, as cut, lies 0.14 Å above the next layer, of N", "atoms_in_the_bare_cut's_repeat": "W8N4", "nominal_thickness_nm_at_r²SCAN's_lattice": 0.79, "series": ["The (001) films of W2N (fcc metal with ordered N in half of its octahedral holes) with both faces ending in W that, as cut, lies 0.14 Å above the next layer, of N", "Conductors' bare films of about 0.7 nm in thickness"], "about": "The ballistic conductance counts the channels that are open along the current, with the atoms at rest. It's the most that this perfect periodic structure could pass, with ideal contacts, and isn't a resistivity: a real line conducts far less once it's longer than a mean free path, and roughness can scatter its surface's states most.", "method": "Plane-wave PAW DFT in VASP, in r²SCAN, PBEsol, RPBE and PBEsol+SOC, at 450 eV, with the datasets N and W_sv, about 15 Å of vacuum and no dipole correction. The structure is r²SCAN's, and in PBEsol and RPBE it's scaled evenly to that method's own bulk volume, without being relaxed again. PBEsol+SOC adds spin–orbit coupling to PBEsol's converged potential, without further self-consistency. The self-consistent run, which gives the work function, has a Gaussian smearing of 0.06 eV, and k-points that span 60 Å or more. In its fixed potential we took the bands and their slopes at 937 k-points in r²SCAN, on a mesh that is 3 times as fine near the Fermi level. Our own script then continued each level linearly across its cell of that mesh, found the chemical potential at 300 K, and averaged the number of open channels over the electrons' energies. The bulk's values are calculated likewise, along the same direction. The nominal thickness is that of a layer that holds the conductor's atoms at the bulk's mean volume for an atom. The excess energy is at 0 K, over as much of the bulk crystal as its atoms make. 1 fΩ m² is 10⁻¹⁵ Ω m², and one quantum is 77.5 µS.", "structure_found_by": "It's a flat cut through the crystal. It keeps r²SCAN's bulk lattice along its plane, in the shortest repeat. PBEsol relaxed all its atoms, both as cut and from a shaken start with no symmetry. The shaken one ended no lower, to within 5 meV, so r²SCAN then relaxed the other. Longer repeats and other packings weren't searched, so it needn't be the lowest form, and a real film might reconstruct or break up. r²SCAN's relaxation has 0.1 eV of smearing, and k-points that span 40 Å or more. With those it also tried a start with parallel moments and one with mixed signs. No moment of 0.1 μB stayed that lowers the cell by 3 meV, so the final runs start with no spin.", "tests": "Our sums gave free electrons' exact conductance within 1% in one, two and three dimensions, but they can miscount at a node or a small gap, usually upwards, unless the mesh there is very fine. Several metals' bulk conductances are within about 1% of those that a second code, our DFT code, gave by another method, and CoSi's and CuAl2's within 3%. A finer mesh moved most tested bulks' by at most about 1%. In seven films, of Cu, Ru, Mo, NiAl, MoP, CoSi and NbAs, a cutoff of 600 eV, 5 Å more vacuum, denser k-points or a finer mesh for the bands moved r²SCAN's conductance by at most 1.1%, its excess energy by 0.4% and its work function by 0.03 eV (0.7%). ", "lab_check": "The conductance hasn't been checked against measurements. The work functions missed our check, on 24 clean faces of ten elements, in films of 1.5 nm or more, against Derry, Kern and Worth's recommended values (as arXiv:1902.07811 quotes them). On average r²SCAN's were 0.28 eV (5.9%) off, PBEsol's 0.20 eV (4.2%) and RPBE's 0.41 eV (8.7%), mostly too low, where our mark was 5%. Their changes between faces were 38 to 43% off, against a mark of 35%, though about 89% had the right sign.", "results": {"r²SCAN": {"ballistic_conductance_along": {"[010]": {"in_quanta_of_2e2_over_h_per_nm_of_width": 7.92, "per_area_of_the_cross_section_per_fOhm_m2": 0.781, "the_bulk's_per_fOhm_m2": 0.879, "over_the_bulk's": 0.888, "quanta_with_the_chemical_potential_shifted_by_eV": {"-0.2": 8.54, "-0.1": 8.63, "+0.1": 7.44, "+0.2": 7.59}, "conductivity_over_the_bulk's_if_all_states_had_one_lifetime": 1.0}, "[100]": {"in_quanta_of_2e2_over_h_per_nm_of_width": 4.72, "per_area_of_the_cross_section_per_fOhm_m2": 0.465, "the_bulk's_per_fOhm_m2": 0.879, "over_the_bulk's": 0.529, "quanta_with_the_chemical_potential_shifted_by_eV": {"-0.2": 6.7, "-0.1": 6.13, "+0.1": 3.96, "+0.2": 4.58}, "conductivity_over_the_bulk's_if_all_states_had_one_lifetime": 0.423}}, "density_of_states_at_the_chemical_potential_per_eV_and_atom_of_the_conductor": 0.39, "the_bulk's_density_of_states": 0.504, "work_function_eV": 3.77, "excess_energy_eV_per_atom": 0.409, "excess_energy_per_nominal_surface_J_m2": 2.13}, "PBEsol": {"lengths_scaled_by": 0.9955, "ballistic_conductance_along": {"[010]": {"in_quanta_of_2e2_over_h_per_nm_of_width": 7.95, "per_area_of_the_cross_section_per_fOhm_m2": 0.788, "the_bulk's_per_fOhm_m2": 0.917, "over_the_bulk's": 0.859, "quanta_with_the_chemical_potential_shifted_by_eV": {"-0.2": 8.31, "-0.1": 8.53, "+0.1": 7.76, "+0.2": 7.67}, "conductivity_over_the_bulk's_if_all_states_had_one_lifetime": 0.916}, "[100]": {"in_quanta_of_2e2_over_h_per_nm_of_width": 4.95, "per_area_of_the_cross_section_per_fOhm_m2": 0.49, "the_bulk's_per_fOhm_m2": 0.917, "over_the_bulk's": 0.535, "quanta_with_the_chemical_potential_shifted_by_eV": {"-0.2": 6.59, "-0.1": 6.56, "+0.1": 4.64, "+0.2": 5.18}, "conductivity_over_the_bulk's_if_all_states_had_one_lifetime": 0.404}}, "density_of_states_at_the_chemical_potential_per_eV_and_atom_of_the_conductor": 0.433, "the_bulk's_density_of_states": 0.529, "work_function_eV": 3.96, "excess_energy_eV_per_atom": 0.424, "excess_energy_per_nominal_surface_J_m2": 2.23}, "RPBE": {"lengths_scaled_by": 1.0084, "ballistic_conductance_along": {"[010]": {"in_quanta_of_2e2_over_h_per_nm_of_width": 7.89, "per_area_of_the_cross_section_per_fOhm_m2": 0.771, "the_bulk's_per_fOhm_m2": 0.883, "over_the_bulk's": 0.873, "quanta_with_the_chemical_potential_shifted_by_eV": {"-0.2": 8.16, "-0.1": 8.45, "+0.1": 7.6, "+0.2": 7.54}, "conductivity_over_the_bulk's_if_all_states_had_one_lifetime": 0.947}, "[100]": {"in_quanta_of_2e2_over_h_per_nm_of_width": 4.82, "per_area_of_the_cross_section_per_fOhm_m2": 0.471, "the_bulk's_per_fOhm_m2": 0.883, "over_the_bulk's": 0.533, "quanta_with_the_chemical_potential_shifted_by_eV": {"-0.2": 6.48, "-0.1": 6.41, "+0.1": 4.27, "+0.2": 4.88}, "conductivity_over_the_bulk's_if_all_states_had_one_lifetime": 0.408}}, "density_of_states_at_the_chemical_potential_per_eV_and_atom_of_the_conductor": 0.447, "the_bulk's_density_of_states": 0.553, "work_function_eV": 3.7, "excess_energy_eV_per_atom": 0.335, "excess_energy_per_nominal_surface_J_m2": 1.71}, "PBEsol+SOC": {"lengths_scaled_by": 0.9955, "ballistic_conductance_along": {"[010]": {"in_quanta_of_2e2_over_h_per_nm_of_width": 7.49, "per_area_of_the_cross_section_per_fOhm_m2": 0.741, "the_bulk's_per_fOhm_m2": 0.89, "over_the_bulk's": 0.833, "quanta_with_the_chemical_potential_shifted_by_eV": {"-0.2": 7.41, "-0.1": 7.84, "+0.1": 7.15, "+0.2": 6.39}, "conductivity_over_the_bulk's_if_all_states_had_one_lifetime": 0.845}, "[100]": {"in_quanta_of_2e2_over_h_per_nm_of_width": 4.14, "per_area_of_the_cross_section_per_fOhm_m2": 0.41, "the_bulk's_per_fOhm_m2": 0.89, "over_the_bulk's": 0.46, "quanta_with_the_chemical_potential_shifted_by_eV": {"-0.2": 5.76, "-0.1": 5.53, "+0.1": 4.29, "+0.2": 4.54}, "conductivity_over_the_bulk's_if_all_states_had_one_lifetime": 0.35}}, "density_of_states_at_the_chemical_potential_per_eV_and_atom_of_the_conductor": 0.457, "the_bulk's_density_of_states": 0.569}}, "agreement_on_the_conductance_per_area": {"[010]": {"range_across_methods_as_percent_of_their_mean": 6, "it_is": "below the bulk's in every method"}, "[100]": {"range_across_methods_as_percent_of_their_mean": 18, "it_is": "below the bulk's in every method"}}, "inside_the_film": {"about": "In r²SCAN. The shares of the conductance along [010] weigh each state by its projections on the atoms' spheres, which favour d orbitals.", "layers": 12, "spacings_of_the_top_layers_in_the_bulk_and_here_A": [[0.147, -0.284], [0.147, 0.382], [1.671, 1.592]], "percent_of_the_conductance_by_layer_from_the_top": [["W", 13.2], ["N", 1.1], ["W", 13.5], ["W", 6.6], ["N", 1.8], ["W", 13.9], ["W", 13.9], ["N", 1.8], ["W", 6.6], ["W", 13.5], ["N", 1.1], ["W", 13.2]]}, "structure_in_r²SCAN": {"repeat_A": [[4.2964, 0.0, 0.0], [0.0, 4.2964, 0.0]], "currents'_directions": {"[010]": [1.0, 0.0, 0.0], "[100]": [0.0, -1.0, 0.0]}, "atoms_A": [["W", 0.0, 2.148, 7.642], ["N", 2.148, 2.148, 7.358], ["W", 2.148, 0.0, 7.74], ["W", 0.0, 0.0, 9.332], ["N", 0.0, 2.148, 9.689], ["W", 2.148, 2.148, 9.586], ["W", 2.148, 0.0, 11.614], ["N", 0.0, 0.0, 11.511], ["W", 0.0, 2.148, 11.868], ["W", 2.148, 2.148, 13.46], ["N", 2.148, 0.0, 13.842], ["W", 0.0, 0.0, 13.558]]}, "run_times": ["r²SCAN relaxation of a bulk crystal, in VASP, 2 runs (6 atoms): 112 to 322 s each on 16 vCPUs (AMD EPYC).", "r²SCAN bands of a bulk crystal, in VASP (6 atoms): 611 s on 32 vCPUs (AMD EPYC).", "PBEsol relaxation of a bulk crystal, in VASP, 2 runs (6 atoms): 56 to 221 s each on 16 vCPUs (AMD EPYC).", "PBEsol bands of a bulk crystal, in VASP (6 atoms): 318 s on 32 vCPUs (AMD EPYC).", "RPBE relaxation of a bulk crystal, in VASP, 2 runs (6 atoms): 102 to 159 s each on 16 vCPUs (AMD EPYC).", "RPBE bands of a bulk crystal, in VASP (6 atoms): 230 s on 32 vCPUs (AMD EPYC).", "PBEsol bands with spin–orbit coupling of a bulk crystal, in VASP (6 atoms): 969 s on 32 vCPUs (AMD EPYC).", "PBEsol relaxation of a film, in VASP, 2 runs (12 atoms): 299 to 430 s each on 16 vCPUs (Intel Xeon).", "r²SCAN relaxation of a film, in VASP (12 atoms): 677 s on 16 vCPUs (AMD EPYC).", "r²SCAN single point of a film, in VASP, 2 runs (12 atoms): 564 to 918 s each on 16 vCPUs (AMD EPYC).", "r²SCAN bands of a film, in VASP (12 atoms): 4,302 s on 16 vCPUs (AMD EPYC).", "r²SCAN single point of a bulk crystal, in VASP (6 atoms): 214 s on 16 vCPUs (AMD EPYC).", "PBEsol bands of a film, in VASP (12 atoms): 4,846 s on 16 vCPUs (AMD EPYC).", "PBEsol single point of a bulk crystal, in VASP (6 atoms): 114 s on 16 vCPUs (AMD EPYC).", "RPBE bands of a film, in VASP (12 atoms): 2,989 s on 16 vCPUs (AMD EPYC).", "RPBE single point of a bulk crystal, in VASP (6 atoms): 112 s on 16 vCPUs (AMD EPYC).", "PBEsol bands with spin–orbit coupling of a film, in VASP (12 atoms): 15,046 s on 16 vCPUs (AMD EPYC)."]}